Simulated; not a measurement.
{"formula": "Ca6Zn5Sn", "space_group": "Immm", "property": "relaxed structure and formation energy", "method": {"name": "r²SCAN", "program": "dft", "known_error": "On alloys and other crystals with few anions or none in our tests, it missed measured formation enthalpies by 0.05 eV per atom and volumes by 1.5% on average. Its competing phases and elements may have used any of our builds. Put on one zero, their energies agreed within 0.13 meV per atom in nine of ten, but about one magnetic run in fifty ended in another state."}, "notes": ["A learned potential took the relaxation's first steps, and DFT finished it. No distortion of lower symmetry was looked for, except any that an order of spins or orbitals brings, so the crystal may be unstable against one.", "The values with spin–orbit coupling rest on a further run, with no atom moved. All the others leave it out.", "The hull is built from a list of measured and predicted phases of these elements, in the same method. Most of those were relaxed by a learned potential and then loosely by DFT, which in a few left the potential's cell as it was.", "The states at the Fermi level are averaged over about 0.1 eV.", "A label such as Ca1 counts that element's sites, in the structure's order.", "The formation energy is relative to fcc Ca, hcp Zn and grey Sn.", "Our list of phases has no other structure of this formula, so none was compared.", "r²SCAN puts grey tin, the reference for Sn, about 0.1 eV per atom too far below white tin, the metal (against the real difference in Mehl et al., arXiv:2010.07168). So a metal's formation energy can be about 0.1 eV too high for each Sn atom, as our fit to measured intermetallics also finds, with a wide scatter. That changes its energy above the hull only where elemental Sn is a competing phase."], "structure": {"cell": {"a": 5.181, "b": 7.459, "c": 15.58}, "sites": [["Ca", "4g", 0, 0.2419, 0], ["Ca", "8l", 0, 0.2538, 0.3311], ["Zn", "2b", 0, 0.5, 0.5], ["Zn", "4i", 0, 0, 0.166], ["Zn", "4j", 0.5, 0, 0.3329], ["Sn", "2c", 0.5, 0.5, 0]], "relaxed_in": "r²SCAN", "before_relaxation": {"source": "a calculated one from the Alexandria database", "space_group": "Immm", "cell": {"a": 5.226, "b": 7.485, "c": 15.7}, "sites": [["Ca", "4g", 0, 0.242, 0], ["Ca", "8l", 0, 0.2538, 0.3313], ["Zn", "2b", 0, 0.5, 0.5], ["Zn", "4i", 0, 0, 0.1656], ["Zn", "4j", 0.5, 0, 0.3334], ["Sn", "2c", 0.5, 0.5, 0]]}}, "values": {"formation_energy_eV_per_atom": -0.331, "energy_above_hull_meV_per_atom": 65, "cohesive_energy_eV_per_atom": 2.26, "band_gap_eV": 0.0, "states_at_fermi_level_per_eV_per_atom": 0.51, "unenhanced_sommerfeld_coefficient_mJ_per_K2_per_mol_of_atoms": 1.21, "density_g_per_cm3": 3.78, "volume_Å3_per_atom": 25.09, "magnetic_order": "none", "formation_energy_with_spin_orbit_eV_per_atom": -0.332, "band_gap_with_spin_orbit_eV": 0.0, "states_at_fermi_level_with_spin_orbit_per_eV_per_atom": 0.51, "dimensions_of_bonding": 3, "is_polar": false, "nearest_neighbours_Å": {"Ca–Zn": 3.15, "Ca–Sn": 3.23}, "neighbours": {"Ca1": "6 Zn (2 at 3.15, 2 at 3.16 and 2 at 3.24 Å), 2 Sn at 3.23 Å and 5 Ca (1 at 3.61 and 4 at 3.69 Å)", "Ca2": "7 Zn at 3.15 to 3.21 Å, 1 Sn at 3.24 Å and 6 Ca at 3.62 to 3.79 Å", "Zn1": "8 Ca (4 at 3.16 and 4 at 3.21 Å)", "Zn2": "8 Ca (2 at 3.15, 4 at 3.18 and 2 at 3.19 Å)", "Zn3": "8 Ca (2 at 3.15, 4 at 3.21 and 2 at 3.24 Å)", "Sn": "8 Ca (4 at 3.23 and 4 at 3.24 Å)"}, "shortest_distances_of_other_pairs_Å": {"Zn–Zn": 3.66, "Zn–Sn": 3.67}, "lowest_mixture_of_other_formulas": [{"formula": "CaZn", "space_group": "Pnma", "share_of_atoms": 0.5, "formation_energy_eV_per_atom": -0.252, "structure_is_by_analogy": true}, {"formula": "Ca2Sn", "space_group": "Pnma", "share_of_atoms": 0.25, "formation_energy_eV_per_atom": -0.766, "structure_is_from": "the Materials Project"}, {"formula": "CaZn2", "space_group": "Imma", "share_of_atoms": 0.25, "formation_energy_eV_per_atom": -0.318, "structure_is_from": "the Materials Project"}], "energy_above_that_mixture_meV_per_atom": 65}, "notes_on_the_results": {"notes": ["No lower state came from starting with parallel or opposed spins. The first, coarse run had moments, which died in the relaxation."]}, "run_times": {"relaxation_and_ground_state": ["The learned potential PET-MAD, first guess at the structure, which DFT may not use (12 atoms): 12 s on 4 vCPUs (AMD EPYC).", "r²SCAN single point, 9 runs (12 atoms): from 11 s (120 k-points, light settings) to 34 s (120 k-points, spin-polarised, light settings) on 4 vCPUs (AMD EPYC), summing to 3.4 min.", "r²SCAN single point, 3 runs: from 9 s (12 atoms, 320 k-points) to 19 s (24 atoms, 64 k-points, spin-polarised, light settings) on 16 vCPUs (AMD EPYC), summing to 47 s.", "r²SCAN relaxation, 3 runs (12 atoms, 4 steps): from 16 s (320 k-points) to 19 s (135 k-points, spin-polarised) on 16 vCPUs (AMD EPYC), summing to 52 s.", "r²SCAN single point with band energies (12 atoms, 144 k-points, bands at 136 k-points): 20 s on 16 vCPUs (AMD EPYC).", "r²SCAN single point with density of states (12 atoms, 72 k-points, 576-point k-mesh for the density of states): 13 s on 16 vCPUs (AMD EPYC).", "r²SCAN+SOC single point with density of states (12 atoms, 72 k-points, 576-point k-mesh for the density of states): 40 s on 16 vCPUs (AMD EPYC).", "Together these used 60 vCPU-minutes."]}}